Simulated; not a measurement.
{"formula": "Ac2HgPuO8", "space_group": "P2/m", "property": "relaxed structure and formation energy", "method": {"name": "r²SCAN", "program": "dft", "known_error": "On compounds of Pa to Cm in our tests, with or without rVV10, it missed over 50 measured formation enthalpies by 0.07 to 0.08 eV per atom and 147 volumes by 2.2% on average."}, "notes": ["A learned potential took the relaxation's first steps, and DFT finished it. No distortion of lower symmetry was looked for, except any that an order of spins or orbitals brings, so the crystal may be unstable against one.", "The values with spin–orbit coupling rest on a further run, with no atom moved and the spins started along c. All the others leave it out. With Pa to Cm we haven't tested the coupling's effect on the formation energy against measurement, and it can differ much between functionals and between programs.", "The hull is built from a list of measured and predicted phases of these elements, in the same method. Most of those were relaxed by a learned potential and then loosely by DFT, which in a few left the potential's cell as it was.", "In our tests the cohesive energies of Th to Cm missed by up to 1 eV per atom.", "The density takes Pu's mass number as 244.", "A label such as O1 counts that element's sites, in the structure's order.", "Our list of phases has no other structure of this formula, so none was compared.", "A partly filled 5f shell has several states in r²SCAN, and a calculation can end in one that is up to 0.1 eV per atom above the lowest, with another gap and another ranking of the magnetic orders.", "The moments on plutonium are the spins alone, without the orbital moment, which opposes the spin and is usually as large or larger. The real moments on plutonium, and their order, may be quite different, or they may vanish.", "Actinium and plutonium have no stable isotopes, so this crystal is radioactive.", "Its gap is called direct or indirect in the zone of the magnetic cell, which is twice as large as the crystal's primitive cell and folds its bands. r²SCAN puts the filled 5f levels of plutonium too high and the empty ones too low, so the real gap may be much wider than r²SCAN's, as it was by 1.5 to 2 eV in our tests of three dioxides.", "r²SCAN can choose the wrong magnetic order, or give one to a crystal that really has none."], "values": {"formation_energy_eV_per_atom": -2.467, "energy_above_hull_meV_per_atom": 92, "cohesive_energy_eV_per_atom": 5.26, "band_gap_eV": 0.35, "gap_is_direct": false, "least_direct_gap_eV": 0.37, "density_g_per_cm3": 8.64, "volume_Å3_per_atom": 16.45, "magnetic_order": "antiferromagnetic", "kind_of_order_is_decided_in_this_method": true, "net_moment_μB_per_formula_unit": 0.0, "formation_energy_with_spin_orbit_eV_per_atom": -2.53, "band_gap_with_spin_orbit_eV": 0.3, "dimensions_of_bonding": 3, "is_polar": false, "nearest_neighbours_Å": {"Hg–O": 1.97, "Pu–O": 1.97, "Ac–O": 2.45}, "neighbours": {"Hg": "2 O at 1.97 Å (180° apart)", "Ac": "8 O at 2.45 to 2.84 Å", "Pu": "6 O (4 at 1.97 and 2 at 1.98 Å) [PuO₆ octahedron, angles 81 to 99°]", "O1": "1 Hg at 1.97 Å and 2 Ac at 2.45 Å", "O2": "1 Pu at 1.98 Å and 2 Ac at 2.59 Å", "O3": "1 Pu at 1.97 Å and 2 Ac at 2.62 and 2.84 Å"}, "shortest_distances_of_other_pairs_Å": {"Hg–Ac": 3.87, "Ac–Pu": 3.88}, "lowest_mixture_of_other_formulas": [{"formula": "AcPuO4", "space_group": "C2/c", "share_of_atoms": 0.5, "formation_energy_eV_per_atom": -3.421, "structure_is_from": "our own calculations"}, {"formula": "Ac2HgO4", "space_group": "C2/m", "share_of_atoms": 0.292, "formation_energy_eV_per_atom": -2.781, "structure_is_by_analogy": true}, {"formula": "O2", "space_group": "C2/m", "share_of_atoms": 0.125, "formation_energy_eV_per_atom": -0.028, "structure_is_from": "the Materials Project"}, {"formula": "HgO", "space_group": "Pnma", "share_of_atoms": 0.083, "formation_energy_eV_per_atom": -0.403, "structure_is_from": "the Materials Project"}], "energy_above_that_mixture_meV_per_atom": 92}, "structure": {"cell": {"a": 4.436, "b": 8.219, "c": 5.46, "beta": 97.47}, "sites": [["Hg", "1a", 0, 0, 0], ["Ac", "2l", 0.5, 0.2496, 0.5], ["Pu", "1b", 0, 0.5, 0], ["O", "2m", 0.3286, 0, 0.2805], ["O", "2n", 0.397, 0.5, 0.2131], ["O", "4o", 0.0745, 0.3221, 0.773]], "relaxed_in": "r²SCAN", "before_relaxation": {"source": "a calculated one from the Alexandria database", "space_group": "P2/m", "cell": {"a": 4.508, "b": 8.25, "c": 5.484, "beta": 97.33}, "sites": [["Hg", "1a", 0, 0, 0], ["Ac", "2l", 0.5, 0.2505, 0.5], ["Pu", "1b", 0, 0.5, 0], ["O", "2m", 0.3282, 0, 0.2843], ["O", "2n", 0.395, 0.5, 0.2159], ["O", "4o", 0.0796, 0.3212, 0.7737]]}}, "notes_on_the_results": {"notes": ["Through its 8 O, Ac shares edges with 4 Ac and 2 Pu, and corners with 2 Pu. Through its 6 O, Pu shares edges with 4 Ac, and corners with 4 Ac. That count leaves out Hg.", "The formation energy is relative to solid Hg, fcc Ac, distorted δ-Pu (not its usual form, antiferromagnetic in r²SCAN, unlike the real metal) and O₂ molecules.", "Spin–orbit coupling changes the gap by at most a third, and on average narrows the direct gaps by under a third of the least one, so the bands are taken not to be inverted by it."]}, "run_times": {"relaxation_and_ground_state": ["The learned potential PET-OMat, first guess at the structure, which DFT may not use (12 atoms): 7 s on 4 vCPUs (AMD EPYC).", "r²SCAN single point, 7 runs (12 atoms): from 11 s (60 k-points, light settings) to 64 s (48 k-points, spin-polarised) on 4 vCPUs (Intel Xeon), summing to 5.8 min.", "r²SCAN single point, 18 runs (spin-polarised): from 18 s (24 atoms, 36 k-points, light settings) to 2.4 min (24 atoms, 32 k-points, light settings) on 16 vCPUs (Intel Xeon), summing to 17 min.", "r²SCAN relaxation, 2 runs (spin-polarised): 2.2 min (12 atoms, 108 k-points, 8 steps) and 3.1 min (24 atoms, 60 k-points, 5 steps) on 16 vCPUs (Intel Xeon).", "r²SCAN single point with band energies, 3 runs (24 atoms, spin-polarised): from 36 s (36 k-points, bands at 14 k-points) to 2.9 min (90 k-points, bands at 130 k-points) on 16 vCPUs (Intel Xeon), summing to 5.2 min.", "r²SCAN+SOC single point with band energies, 2 runs (24 atoms, 36 k-points): 11 min (bands at 14 k-points) and 59 min (with a search for the band edges over many further k-points) on 16 vCPUs (Intel Xeon).", "Together these used 27 vCPU-hours."]}}